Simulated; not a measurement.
{"formula": "PuBe4H12", "space_group": "Im-3", "property": "refractive index and optical absorption", "method": {"name": "r²SCAN by independent particles, moved to HSE06's gap, without excitons, local fields, phonons or spin–orbit coupling", "program": "dft", "known_error": "We have no test on magnets, and in our tests on 54 other crystals with direct gaps over 1.2 eV, it missed the refractive index measured below the gap by 3% on average."}, "notes": ["In a magnet one shift for all transitions is crude, and those within an ion's own shell, which colour many such crystals, are missing. With Pu, spin–orbit coupling could lower the edge by anything from almost nothing to about 1.2 eV, and no value from this spectrum is corrected for that. If p, d or f levels of Pu form a band edge, spin–orbit coupling mixes them, which can brighten a weak or forbidden transition, though not one that parity forbids. r²SCAN misplaces the f levels of Pu, so the transitions from or to them are unreliable.", "Spin–orbit coupling, which is left out, splits a partly filled f shell, and may change the gap and this spectrum markedly.", "The onsets share the error of HSE06's gap. We have no test on such magnets, and in our tests on four magnetic dioxides of actinides HSE06 missed the measured gap by 0.3 eV on average.", "The remaining notes are on the crystal's structure and ground state.", "A partly filled 5f shell has several states in r²SCAN, and a calculation can end in one that is up to 0.1 eV per atom above the lowest, with another gap and another ranking of the magnetic orders.", "r²SCAN puts the filled 5f levels of plutonium too high and the empty ones too low, so the real gap may be much wider than r²SCAN's.", "With spin–orbit coupling a gap in r²SCAN is usually too narrow, so it needn't be nearer the real one than the gap without.", "r²SCAN can choose the wrong magnetic order, or give one to a crystal that really has none."], "caution": "The crystal's structure or ground state is in some doubt; see the notes after the results.", "values": {"refractive_index_at_long_wavelengths": 2.18, "electronic_permittivity": 4.76, "refractive_index_at_589_nm": 2.26, "abbe_number": 20, "onset_of_direct_absorption_at_1_per_μm_eV": 3.57, "onset_above_band_gap_eV": 0.51, "onset_of_direct_absorption_at_10_per_μm_eV": 4.18, "direct_absorption_at_589_nm_per_μm": 0, "efficiency_of_an_ideal_solar_cell_0.5_μm_thick_by_direct_absorption_percent": 0.9}, "structure": {"cell": {"a": 6.323}, "sites": [["Pu", "2a", 0, 0, 0], ["Be", "8c", 0.25, 0.25, 0.25], ["H", "24g", 0, 0.2018, 0.2694]], "relaxed_in": "r²SCAN", "starting_structure": "a calculated one from the Alexandria database"}, "ground_state": {"method": "r²SCAN", "program": "dft", "energy_above_hull_meV_per_atom": 62, "magnetic_order": "antiferromagnetic"}, "notes_on_the_results": {"notes": ["Every transition is moved up by 0.99 eV, which makes the least direct gap 3.33 eV, as in HSE06. The band gap in HSE06 is 3.06 eV, and without phonons nothing is absorbed between the two.", "The transition across r²SCAN's least direct gap is forbidden or nearly so: its Kane energy 2|p|²/m is under 0.01 eV. The first transition at that point whose mean Kane energy is 1 eV or more lies 2.45 eV higher.", "Up to 10 eV, the mean ε₂, smoothed by 0.1 eV, has peaks of 3.1 at 4.5 eV, 4.0 at 5.8 eV and 11 at 7.6 eV.", "Sunlight (AM1.5G) offers 1.5 mA/cm² above the band gap of 3.06 eV, of which a film 500 nm thick on a mirror, with no reflection at its front, absorbs 0.4 by direct transitions. With only the radiative loss of a perfect absorber with that gap, a film's efficiency would be 0.9%.", "The remaining notes are on the crystal's structure and ground state.", "The ground state's moments on plutonium are the spins alone, without the orbital moments that spin–orbit coupling brings. The real moments on plutonium, and their order, may be quite different, or they may vanish."]}, "run_times": {"this_property": ["HSE06 single point with band energies (34 atoms, 32 k-points, bands at 1 k-point, spin-polarised): 71 s on 16 vCPUs (Intel Xeon).", "PBEsol+U single point, 2 runs (34 atoms, 3×3×3 k-mesh, spin-polarised): 5 to 6 s each on 4 vCPUs (Intel Xeon).", "PBEsol+U search for the lowest filling of the orbitals (34 atoms, 3×3×3 k-mesh, spin-polarised, light settings): 7 s on 4 vCPUs (Intel Xeon).", "HSE06 single point (34 atoms, 32 k-points, spin-polarised): 52 s on 16 vCPUs (Intel Xeon).", "r²SCAN single point with independent-particle optics, 2 runs (34 atoms, 6×6×6 k-mesh, spin-polarised): 15 s (1 k-point for the optics, 66 empty bands) and 2.3 min (95 empty bands, k·p interpolation between the k-points) on 16 vCPUs (Intel Xeon).", "Together these used 74 vCPU-minutes."]}}